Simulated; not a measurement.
{"formula": "FeI2", "space_group": "C2/m", "property": "the gap and the moments in a hybrid functional", "method": {"name": "a hybrid functional, starting from the crystal as relaxed in r²SCAN+U+rVV10 (U = 2.5 eV on Fe)", "program": "dft", "settings": {"hybrid": "B3LYP"}, "run_in": "B3LYP", "as_run": ["The DFT code calculated the crystal as relaxed in r²SCAN+U+rVV10, with no atom moved and in its magnetic order, in B3LYP, which has 20% exact exchange at every range, with parameters fitted to molecules."], "in_general": "Bands and any moments are made self-consistent in the hybrid from the ground state's magnetic order, with atoms held and without spin–orbit coupling. The less a crystal screens, the more exact exchange it needs. In our tests against 125 nonmagnetic solids' measured gaps, HSE06 was mostly nearer where PBE0 gave under 5 eV, which averaged 0.5 too wide. PBE0 was nearer above. Beyond 6.5 eV both fell short. The DFT code gives the levels and the moments, and our own scripts find the band edges among them.", "caveats": ["Spin–orbit coupling, which is left out, may narrow this gap. In our tests on 207 iodides, pooled over methods from PBE and r²SCAN to hybrids and G₀W₀, it took 0.2 eV off the gap in the median, and up to 0.5."]}, "values": {"band_gap_by_B3LYP_in_eV": 2.42}, "structure": {"cell": {"a": 7.097, "b": 4.024, "c": 6.782, "beta": 90.2}, "sites": [["Fe", "2a", 0, 0, 0], ["I", "4i", 0.3333, 0, 0.7599]], "relaxed_in": "r²SCAN+U+rVV10 (U = 2.5 eV on Fe)", "starting_structure": "a calculated one from the Materials Project"}, "notes_on_the_results": {"notes": ["The DFT code calculated the crystal as relaxed in r²SCAN+U+rVV10, with no atom moved and in its magnetic order, in B3LYP, which has 20% exact exchange at every range, with parameters fitted to molecules.", "Band gap (B3LYP): 2.42 eV, indirect. The least direct gap is 2.64 eV. That is in the zone of the magnetic cell, which is twice as large as the crystal's primitive cell and folds its bands. Spin–orbit coupling, which is left out, may narrow this gap. In our tests on 207 iodides, pooled over methods from PBE and r²SCAN to hybrids and G₀W₀, it took 0.2 eV off the gap in the median, and up to 0.5. r²SCAN+U+rVV10's own gap is 1.92 eV, and its least direct gap is 2.09 eV.", "Moments in B3LYP: Fe 3.59 (3.65 before) μB, with a net moment of 0.00 μB per formula unit."]}, "run_times": {"this_calculation": ["B3LYP single point with band energies, with its SCF unconverged, 2 runs (6 atoms, 50 k-points, bands at 4 k-points, spin-polarised): 1.8 to 2.8 min each on 16 vCPUs (Intel Xeon).", "PBEsol+U single point, 3 runs (6 atoms, 12 k-points, spin-polarised): 3 to 8 s each on 4 vCPUs (Intel Xeon), summing to 16 s.", "PBEsol+U search for the lowest filling of the orbitals (6 atoms, 12 k-points, spin-polarised, light settings): 66 s on 4 vCPUs (Intel Xeon).", "B3LYP single point with band energies (6 atoms, 50 k-points, bands at 4 k-points, spin-polarised): 1.7 min on 16 vCPUs (Intel Xeon).", "Together these used 1.8 vCPU-hours."]}}